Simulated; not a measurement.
{"formula": "K2NpSnBr8", "space_group": "P2/m", "property": "relaxed structure and formation energy", "method": {"name": "r²SCAN+U (U = 1 eV on Np)", "program": "dft", "known_error": "On 18 oxides and halides of Np and Pu in our tests, each left out of the fit of its elements' energies, it missed measured formation enthalpies by 0.04 eV per atom on average, but, partly against estimated enthalpies, it put some halides 0.05 to 0.27 too low."}, "notes": ["A learned potential took the relaxation's first steps, and DFT finished it. No distortion of lower symmetry was looked for, except any that an order of spins or orbitals brings, so the crystal may be unstable against one.", "The values with spin–orbit coupling rest on a further run, with no atom moved and the spins started along c. All the others leave it out.", "The hull is built from a list of measured and predicted phases of these elements, in the same method. Most of those were relaxed by a learned potential and then loosely by DFT, which in a few left the potential's cell as it was.", "The energies of the metals with a U, and of O₂, F₂ and Cl₂, each have a shift that is fitted to measured formation enthalpies.", "In our tests on halides, partly against estimated enthalpies, the method favoured trivalent Np too much, by up to 0.25 eV per atom, which bears on the energy above the hull.", "A label such as Br1 counts that element's sites, in the structure's order.", "The formation energy is relative to bcc K, Np's fitted energy, grey Sn and solid Br₂.", "Our list of phases has no other structure of this formula, so none was compared.", "The moments on neptunium are the spins alone, without the orbital moment, which opposes the spin and is usually as large or larger. The real moments on neptunium, and their order, may be quite different, or they may vanish.", "Neptunium has no stable isotope, so this crystal is radioactive.", "The formation energy isn't corrected for spin–orbit coupling.", "In our tests on NpO₂ and PuO₂, the gap in r²SCAN+U was 0.9 to 1.4 eV too narrow (against the measured gaps in McCleskey et al., J. Appl. Phys. 113, 013515, 2013).", "r²SCAN+U can choose the wrong magnetic order, or give one to a crystal that really has none."], "caution": "Some of these results are doubtful; see the notes after them.", "structure": {"cell": {"a": 6.833, "b": 9.016, "c": 7.565, "beta": 91.71}, "sites": [["K", "2i", 0, 0.2539, 0], ["Np", "1g", 0.5, 0, 0.5], ["Sn", "1h", 0.5, 0.5, 0.5], ["Br", "2m", 0.2809, 0, 0.188], ["Br", "2n", 0.2634, 0.5, 0.184], ["Br", "4o", 0.2687, 0.2284, 0.6306]], "relaxed_in": "r²SCAN+U (U = 1 eV on Np)", "before_relaxation": {"source": "a calculated one from the Alexandria database", "space_group": "P2/m", "cell": {"a": 7.067, "b": 9.095, "c": 7.571, "beta": 92.96}, "sites": [["K", "2i", 0, 0.2542, 0], ["Np", "1g", 0.5, 0, 0.5], ["Sn", "1h", 0.5, 0.5, 0.5], ["Br", "2m", 0.2842, 0, 0.1853], ["Br", "2n", 0.2656, 0.5, 0.1799], ["Br", "4o", 0.2781, 0.228, 0.6282]]}}, "values": {"formation_energy_eV_per_atom": -1.526, "energy_above_hull_meV_per_atom": 94, "band_gap_eV": 0.76, "gap_is_direct": false, "least_direct_gap_eV": 0.83, "density_g_per_cm3": 3.83, "volume_Å3_per_atom": 38.82, "magnetic_order": "ferromagnetic", "kind_of_order_is_decided_in_this_method": false, "net_moment_μB_per_formula_unit": 3.0, "band_gap_with_spin_orbit_eV": 0.73, "dimensions_of_bonding": 3, "is_polar": false, "nearest_neighbours_Å": {"Np–Br": 2.76, "Sn–Br": 2.85, "K–Br": 3.15}, "neighbours": {"K": "6 Br (2 at 3.15, 2 at 3.28 and 2 at 3.40 Å) [KBr₆ octahedron, angles 85 to 95°]", "Np": "6 Br (2 at 2.76 and 4 at 2.79 Å) [NpBr₆ octahedron, angles 85 to 95°]", "Sn": "6 Br (2 at 2.85 and 4 at 3.09 Å) [SnBr₆ octahedron, angles 75 to 105°]", "Br1": "1 Np at 2.76 Å and 2 K at 3.28 Å", "Br2": "1 Sn at 2.85 Å and 2 K at 3.15 Å", "Br3": "1 Np at 2.79 Å, 1 Sn at 3.09 Å and 1 K at 3.40 Å"}, "lowest_mixture_of_other_formulas": [{"formula": "K2SnBr6", "space_group": "P2_1/c", "share_of_atoms": 0.375, "formation_energy_eV_per_atom": -1.366, "structure_is_from": "the Materials Project"}, {"formula": "K2NpBr5", "space_group": "Pnma", "share_of_atoms": 0.333, "formation_energy_eV_per_atom": -2.023, "structure_is_by_analogy": true}, {"formula": "NpBr3", "space_group": "P6_3/m", "share_of_atoms": 0.167, "formation_energy_eV_per_atom": -1.975, "structure_is_from": "the Materials Project"}, {"formula": "SnBr2", "space_group": "Pnma", "share_of_atoms": 0.125, "formation_energy_eV_per_atom": -0.831, "structure_is_from": "the Materials Project"}], "energy_above_that_mixture_meV_per_atom": 94}, "notes_on_the_results": {"notes": ["Another state ties with parallel spins, which are shown by convention.", "The lowest orders that were compared lie within 1 meV per magnetic atom of each other, so in this method the crystal would order only below about 10 K, if at all, unless other pairs of spins couple more strongly.", "Through its 6 Br, Np shares edges with 2 Sn. Through its 6 Br, Sn shares edges with 2 Np. That count leaves out K.", "The magnetic order is undecided, since the lowest states are too close to rank with confidence.", "Occupations of the f shells' natural orbitals, out of 1 for each spin, with U = 1 eV on Np: Np, majority 1.00 × 3, 0.18, 0.17, 0.16, 0.00 and minority 0.10, 0.09 × 2, 0.03, 0.02 × 2, 0.00. These 5f orbitals are found without spin–orbit coupling, which would mix them, so the real states are combinations of them.", "The electrons with a U may settle in several states, and this is the lowest that a search found in this cell.", "The band gap is indirect, from the zone-boundary point k = (0.5, 0.5, 0) to the zone-boundary point k = (0, 0, 0.5). Both edges of the gap belong to the majority spin. The least direct gap within one spin lies at the zone-boundary point k = (0.5, 0.5, 0). Here k is in the reciprocal axes of the conventional cell."]}, "run_times": {"relaxation_and_ground_state": ["The learned potential PET-OMat, first guess at the structure, which DFT may not use (12 atoms): 12 s on 4 vCPUs (Intel Xeon).", "r²SCAN+U single point, 4 runs (12 atoms, spin-polarised): from 40 s (12 k-points, light settings) to 1.8 min (24 k-points) on 4 vCPUs (Intel Xeon), summing to 4.8 min.", "r²SCAN+U single point, 13 runs (spin-polarised): from 12 s (24 atoms, 24 k-points, light settings) to 94 s (12 atoms, 96 k-points) on 16 vCPUs, summing to 8.0 min.", "r²SCAN+U search for the lowest filling of the orbitals, 2 runs (12 atoms, 8 k-points, spin-polarised, light settings): 35 to 39 s each on 4 vCPUs (Intel Xeon).", "r²SCAN+U relaxation, 3 runs (spin-polarised): from 1.7 min (12 atoms, 90 k-points, 2 steps) to 6.6 min (12 atoms, 48 k-points, 14 steps) on 16 vCPUs (Intel Xeon), summing to 12 min.", "r²SCAN+U single point with band energies, 3 runs (12 atoms, spin-polarised): from 16 s (36 k-points, bands at 16 k-points) to 57 s (90 k-points, bands at 38 k-points) on 16 vCPUs, summing to 1.8 min.", "r²SCAN+U+SOC single point with band energies (12 atoms, 36 k-points, bands at 16 k-points): 58 s on 16 vCPUs (AMD EPYC).", "Together these used 6.5 vCPU-hours."]}}